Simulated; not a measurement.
{"material": "amorphous SiO₂/largely crystalline HfO₂ with an oxide layer of 75% Gd and 25% B", "family": "dipole layers between amorphous silica and largely crystalline hafnia", "design": {"dopant": "B", "codopant": "Gd", "share": 75}, "added_cations_1e14_per_cm2": {"B": 1.81, "Gd": 5.44}, "method": "Learned potentials made this structure. NEP89 quenched the two films, and PET-MAD relaxed them, and then, with every mass set to 25 u, melted the middle of the stack at 5000 K, held it at 3200 K for 4.5 ps, cooled it to 1400 K in 9 ps and then to 100 K, and relaxed it. r²SCAN in VASP at 420 eV (PAW, Γ point, dipole correction) then relaxed it for up to 12 steps, towards 0.12 eV/Å. Atoms tagged 0 stayed where the potentials put them, and those tagged 2 moved as one body. A threshold shift is the vacuum step of a blank, which is the same stack with a layer of HfO₂, less this stack's. The learned potential is poor for open 4f shells, so it melted Y in place of Gd, and only the DFT relaxation tells the two apart. There Gd is trivalent, with its 4f electrons held in the core, so their levels are left out of the gap. Our DFT code has no PAW file of Eu, Gd or Yb with 4f in the core, so VASP calculated these cells. The undoped ones are our DFT code's.", "check_against_measurements": "This method missed its check: for six elements, differences between mean shifts were 0.32 V off, where 0.25 was allowed and predicting no change gives 0.44. That supports a large change's direction, and not its size. The other quantities are unchecked. No measured shift was compared for B. Measured with Gd alone, in other stacks: about −0.35 V from a cap of unknown dose, though +0.11 V without the gate's silicon overlayer (Caraveo-Frescas et al., Applied Physics Letters, 2012).", "limits": "There is no silicon channel, gate metal or fixed charge, and the layer was put at the interface by hand. The potentials have no explicit long-range electrostatics. PET-MAD's energies favour large dipoles more than r²SCAN's do, so it probably exaggerates differences between layers. The slab's free faces can set its gap. The melt's height is fixed by an assumed volume for each oxide, which the added thickness mostly repeats.", "note": "This is one small glass. Its step scatters from glass to glass by 0.6 to 1.2 V, depending on the layer, so only the mean of many is a prediction. A state's shares are of its weight inside VASP's PAW spheres, and another division would give other shares.", "zero_of_the_shifts": "The blank only adds HfO₂ to HfO₂, which should shift nothing, yet its vacuum step lies 0.26 ± 0.05 V from that of the stack with no layer, for an unknown cause. So the zero of these shifts is unsure by about that much, and those from the blank were mostly more negative than the measured ones.", "threshold_shift_of_all_cells_V": {"mean": -0.361, "standard_error": 0.087, "cells": 128, "mean_from_the_stack_with_no_layer": -0.096}, "r2SCAN": {"vacuum_step_hafnia_less_silica_eV": -1.118, "slab_gap_eV": 4.45, "highest_filled_state_shares": {"O": 0.93, "Si": 0.0, "Hf": 0.06, "B": 0.0, "Gd": 0.0}, "lowest_empty_state_shares": {"O": 0.16, "Si": 0.0, "Hf": 0.77, "B": 0.0, "Gd": 0.07}, "threshold_shift_V": -0.247, "largest_force_left_eV_per_angstrom": 0.083, "dopants": {"B": {"effective_coordination_number": 2.97, "oxygen_bond_angstrom": 1.373, "share_of_its_oxygens_on_Si": 0.5, "share_of_its_oxygens_on_Hf": 0.17}, "Gd": {"effective_coordination_number": 5.11, "oxygen_bond_angstrom": 2.251, "share_of_its_oxygens_on_Si": 0.48, "share_of_its_oxygens_on_Hf": 0.52}}, "Si_O_Si_bridges": 41, "oxygens_on_one_Si": 14, "O_O_bonds": 0}, "structure_from_the_learned_potentials": {"cell_angstrom": [10.5, 10.5, 29.0], "elements": "O O O O O Si Si O Si Si Si Si O O O O O O Si O O O Si O Si Si O Si Si O O O O O O Si O O O O Si O O O O Si Si Si O O O Si Si Si O O O O O O O Si O O O Si O O Si Si O O Hf O O O Hf Hf O O O O Hf O O Hf O O Hf O Hf O O O Hf O O O O O Hf Hf O O O O O O O Hf O O O O O O O Hf Hf Hf Hf O O O O O Hf O O Hf Hf O O Hf Hf O O Hf Hf O Hf Hf O O O B Gd O Gd Gd Gd O O O O B O O O O Gd O Gd O", "tags": "00011101110100101100001110110011101000110001010010101100001001111000111112211211212111211122221112222112222221121112112221112222221211211211122111111111111111111111", "positions_angstrom": [[0.65, 7.372, 8.706], [7.923, 1.244, 8.935], [8.606, 9.774, 5.922], [10.296, 7.199, 16.013], [2.831, 0.224, 11.184], [7.81, 6.733, 10.094], [7.054, 9.508, 6.365], [6.702, 6.83, 11.213], [8.073, 2.823, 9.285], [6.54, 3.302, 11.722], [3.577, 5.791, 7.297], [3.238, 10.485, 12.766], [9.646, 9.429, 8.23], [1.666, 3.479, 5.37], [8.831, 8.001, 10.183], [0.365, 2.667, 7.468], [0.029, 4.611, 12.19], [0.682, 4.715, 9.678], [6.63, 6.561, 7.1], [2.725, 1.775, 6.992], [2.504, 6.864, 6.698], [7.392, 6.573, 8.545], [0.412, 0.634, 12.854], [0.614, 1.356, 11.405], [5.066, 10.12, 16.17], [6.426, 0.661, 8.672], [5.745, 0.432, 10.155], [9.931, 4.439, 10.635], [10.016, 9.482, 6.662], [9.395, 3.806, 5.597], [9.361, 2.982, 10.271], [8.797, 5.489, 10.387], [3.26, 8.97, 13.422], [0.58, 0.2, 6.479], [6.809, 9.605, 12.343], [1.262, 1.297, 7.481], [8.175, 3.65, 7.91], [7.003, 2.709, 5.671], [6.813, 3.41, 10.106], [4.989, 3.629, 11.906], [0.353, 3.848, 6.321], [1.536, 0.612, 8.91], [5.041, 6.431, 7.389], [6.934, 1.748, 12.119], [3.737, 4.37, 6.551], [3.998, 8.004, 14.573], [5.783, 1.675, 5.98], [3.136, 2.977, 5.986], [1.708, 4.087, 17.794], [4.432, 2.27, 5.253], [4.721, 0.588, 12.76], [7.929, 3.869, 6.324], [2.258, 4.495, 9.908], [1.889, 1.291, 10.369], [6.676, 9.743, 7.938], [6.801, 7.912, 6.195], [5.627, 1.62, 7.615], [6.175, 0.134, 5.538], [3.09, 7.49, 15.83], [0.434, 5.36, 6.938], [0.163, 8.031, 6.245], [10.168, 8.453, 9.411], [0.602, 8.971, 10.636], [7.488, 4.18, 12.697], [5.334, 8.842, 15.126], [0.928, 6.899, 7.151], [2.892, 5.455, 8.728], [7.207, 5.324, 6.213], [6.076, 0.406, 11.8], [1.296, 5.67, 12.457], [2.459, 2.845, 10.07], [2.509, 5.199, 11.407], [10.435, 2.63, 18.191], [1.542, 0.32, 21.734], [10.287, 8.425, 23.744], [6.77, 6.843, 20.105], [5.776, 2.775, 16.468], [3.29, 1.737, 22.217], [1.573, 6.776, 18.004], [10.385, 1.526, 20.03], [6.791, 0.367, 23.689], [3.308, 1.519, 20.112], [10.288, 6.985, 22.221], [8.36, 7.003, 14.544], [4.805, 1.592, 17.993], [8.551, 5.611, 19.634], [5.038, 8.1, 21.93], [8.656, 1.64, 18.097], [1.522, 0.027, 19.602], [7.604, 2.939, 15.683], [5.039, 9.573, 23.319], [8.55, 5.571, 21.735], [3.289, 0.367, 23.69], [8.536, 8.097, 21.933], [3.286, 2.903, 18.547], [8.182, 9.539, 17.731], [10.367, 6.671, 20.16], [6.785, 8.426, 23.747], [5.038, 2.851, 21.927], [6.79, 5.616, 23.689], [5.039, 4.322, 23.318], [1.492, 5.505, 19.587], [10.079, 4.36, 19.146], [10.292, 5.616, 23.694], [3.289, 5.618, 23.692], [3.29, 8.427, 23.745], [8.55, 0.32, 21.735], [1.541, 5.57, 21.735], [10.291, 0.365, 23.692], [10.09, 8.527, 17.602], [6.963, 4.446, 19.348], [8.539, 2.848, 21.932], [3.167, 6.834, 19.979], [8.511, 7.026, 18.143], [10.182, 9.87, 16.134], [1.538, 8.098, 21.934], [9.909, 5.183, 15.05], [3.253, 7.996, 18.254], [3.287, 6.988, 22.219], [6.786, 6.987, 22.221], [1.539, 9.572, 23.32], [5.076, 6.893, 18.156], [4.58, 3.414, 15.133], [10.192, 9.547, 19.455], [5.044, 0.324, 21.734], [10.291, 3.176, 23.742], [8.539, 9.571, 23.319], [6.787, 3.177, 23.743], [1.542, 2.848, 21.93], [1.541, 4.322, 23.319], [8.429, 0.286, 19.582], [3.291, 3.176, 23.744], [3.365, 9.499, 19.642], [6.771, 8.089, 18.451], [6.788, 1.738, 22.219], [1.629, 9.333, 17.792], [3.607, 0.159, 15.87], [8.542, 4.322, 23.319], [5.185, 5.327, 19.509], [6.751, 1.447, 20.12], [5.076, 0.316, 19.588], [10.29, 1.735, 22.218], [5.04, 5.573, 21.733], [3.305, 4.305, 19.926], [6.25, 0.709, 15.977], [0.544, 8.534, 11.927], [1.44, 5.721, 16.057], [1.96, 0.741, 13.589], [8.55, 0.811, 16.051], [1.505, 0.494, 16.025], [8.964, 3.493, 14.051], [0.79, 7.206, 12.283], [4.759, 6.795, 13.774], [1.693, 1.469, 18.113], [2.004, 5.366, 13.877], [9.425, 6.493, 15.165], [10.45, 2.206, 16.232], [4.808, 4.099, 17.824], [0.245, 9.486, 12.868], [6.71, 9.494, 19.823], [4.16, 4.676, 13.455], [9.808, 1.359, 13.752], [6.811, 7.661, 13.157], [5.137, 9.408, 17.683]]}, "structure_after_r2SCAN": {"cell_angstrom": [10.5, 10.5, 29.0], "elements": "O O O O O Si Si O Si Si Si Si O O O O O O Si O O O Si O Si Si O Si Si O O O O O O Si O O O O Si O O O O Si Si Si O O O Si Si Si O O O O O O O Si O O O Si O O Si Si O O Hf O O O Hf Hf O O O O Hf O O Hf O O Hf O Hf O O O Hf O O O O O Hf Hf O O O O O O O Hf O O O O O O O Hf Hf Hf Hf O O O O O Hf O O Hf Hf O O Hf Hf O O Hf Hf O Hf Hf O O O B Gd O Gd Gd Gd O O O O B O O O O Gd O Gd O", "tags": "00011101110100101100001110110011101000110001010010101100001001111000111112211211212111211122221112222112222221121112112221112222221211211211122111111111111111111111", "positions_angstrom": [[0.65, 7.372, 8.706], [7.923, 1.244, 8.935], [8.606, 9.774, 5.922], [10.357, 7.631, 15.846], [2.877, 0.335, 11.112], [7.794, 6.771, 10.083], [7.054, 9.508, 6.365], [6.642, 6.905, 11.152], [8.058, 2.834, 9.283], [6.502, 3.446, 11.66], [3.577, 5.791, 7.297], [3.266, 10.678, 12.69], [9.646, 9.429, 8.23], [1.666, 3.479, 5.37], [8.844, 8.016, 10.195], [0.365, 2.667, 7.468], [0.048, 4.726, 12.136], [0.667, 4.714, 9.63], [6.63, 6.561, 7.1], [2.725, 1.775, 6.992], [2.504, 6.864, 6.698], [7.392, 6.573, 8.545], [0.398, 0.787, 12.766], [0.604, 1.443, 11.299], [5.127, 10.532, 15.919], [6.426, 0.661, 8.672], [5.719, 0.517, 10.135], [9.92, 4.487, 10.594], [10.016, 9.482, 6.662], [9.395, 3.806, 5.597], [9.328, 3.028, 10.288], [8.783, 5.538, 10.397], [3.263, 9.167, 13.316], [0.58, 0.2, 6.479], [6.911, 9.81, 12.253], [1.262, 1.297, 7.481], [8.175, 3.65, 7.91], [7.003, 2.709, 5.671], [6.804, 3.495, 10.047], [4.929, 3.695, 11.776], [0.353, 3.848, 6.321], [1.536, 0.612, 8.91], [5.041, 6.431, 7.389], [6.951, 1.918, 12.07], [3.737, 4.37, 6.551], [4.071, 8.314, 14.479], [5.783, 1.675, 5.98], [3.136, 2.977, 5.986], [1.77, 4.598, 17.609], [4.432, 2.27, 5.253], [4.756, 0.753, 12.714], [7.929, 3.869, 6.324], [2.245, 4.524, 9.881], [1.902, 1.359, 10.313], [6.676, 9.743, 7.938], [6.801, 7.912, 6.195], [5.627, 1.62, 7.615], [6.175, 0.134, 5.538], [3.173, 7.884, 15.759], [0.434, 5.36, 6.938], [0.163, 8.031, 6.245], [10.176, 8.469, 9.412], [0.602, 9.053, 10.603], [7.375, 4.387, 12.653], [5.408, 9.192, 14.958], [0.928, 6.899, 7.151], [2.892, 5.455, 8.728], [7.207, 5.324, 6.213], [6.102, 0.576, 11.755], [1.299, 5.81, 12.387], [2.476, 2.895, 10.019], [2.486, 5.312, 11.33], [10.471, 3.14, 17.946], [1.61, 0.872, 21.444], [10.354, 8.978, 23.454], [6.844, 7.369, 19.838], [5.819, 3.188, 16.301], [3.357, 2.289, 21.928], [1.59, 7.32, 17.815], [10.468, 2.075, 19.77], [6.858, 0.919, 23.399], [3.374, 2.046, 19.85], [10.355, 7.538, 21.931], [8.369, 7.331, 14.485], [4.823, 2.052, 17.749], [8.604, 6.12, 19.369], [5.106, 8.652, 21.641], [8.74, 2.097, 17.853], [1.603, 0.562, 19.349], [7.634, 3.387, 15.562], [5.106, 10.125, 23.029], [8.617, 6.124, 21.445], [3.356, 0.92, 23.4], [8.603, 8.65, 21.643], [3.35, 3.425, 18.322], [8.267, 10.003, 17.515], [10.415, 7.199, 19.883], [6.852, 8.978, 23.457], [5.106, 3.403, 21.637], [6.858, 6.168, 23.4], [5.106, 4.875, 23.028], [1.54, 6.026, 19.347], [10.119, 4.888, 18.854], [10.359, 6.169, 23.404], [3.356, 6.17, 23.402], [3.357, 8.98, 23.455], [8.617, 0.872, 21.445], [1.609, 6.122, 21.445], [10.358, 0.918, 23.402], [10.196, 8.968, 17.429], [7.017, 4.963, 19.136], [8.607, 3.401, 21.642], [3.228, 7.352, 19.726], [8.56, 7.511, 17.884], [10.287, 10.282, 15.962], [1.606, 8.65, 21.644], [10.002, 5.593, 14.886], [3.311, 8.503, 18.03], [3.355, 7.54, 21.93], [6.854, 7.539, 21.931], [1.607, 10.125, 23.03], [5.141, 7.394, 17.925], [4.537, 3.704, 15.003], [10.269, 10.091, 19.221], [5.111, 0.876, 21.444], [10.358, 3.728, 23.452], [8.607, 10.124, 23.03], [6.855, 3.729, 23.453], [1.609, 3.401, 21.64], [1.609, 4.874, 23.029], [8.482, 0.77, 19.327], [3.359, 3.728, 23.454], [3.444, 10.029, 19.397], [6.836, 8.582, 18.196], [6.856, 2.291, 21.929], [1.713, 9.841, 17.596], [3.664, 0.521, 15.579], [8.61, 4.874, 23.029], [5.245, 5.841, 19.261], [6.815, 1.959, 19.831], [5.144, 0.808, 19.34], [10.358, 2.287, 21.928], [5.108, 6.125, 21.443], [3.372, 4.835, 19.68], [6.292, 1.136, 15.736], [0.538, 8.663, 11.906], [1.518, 6.137, 15.892], [1.965, 0.954, 13.442], [8.591, 1.175, 15.821], [1.568, 0.986, 15.82], [9.047, 3.837, 13.966], [0.763, 7.334, 12.271], [4.799, 7.07, 13.723], [1.746, 2.006, 17.872], [2.075, 5.555, 13.773], [9.489, 6.883, 15.046], [10.482, 2.748, 15.976], [4.89, 4.576, 17.609], [0.242, 9.64, 12.823], [6.772, 10.003, 19.558], [4.238, 4.945, 13.285], [9.829, 1.574, 13.656], [6.844, 7.871, 13.063], [5.201, 9.89, 17.456]]}, "run_times": ["melt and quench of 2 cells with the learned potential PET-MAD, 64 runs (164 atoms): 2,567 to 9,556 s each on 4 vCPUs (AMD EPYC, Intel Xeon).", "r²SCAN relaxation in VASP, 128 runs (164 atoms): 756 to 5,720 s each on 16 vCPUs (AMD EPYC, Intel Xeon).", "HSE06 single point in VASP, 4 runs (164 atoms): 1,456 to 2,248 s each on 16 vCPUs (AMD EPYC, Intel Xeon)."]}